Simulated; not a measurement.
{"formula": "EuCd(OH)2Cl2", "space_group": "P3m1", "property": "Mössbauer parameters", "of": {"nucleus": "151Eu"}, "method": {"name": "r²SCAN", "program": "dft", "known_error": "In our tests its isomer shifts missed 26 measured ones by 1.3 mm/s on average, of a range of 14."}, "notes": ["The parameters are for atoms at rest. Velocities are for the γ ray of 21.54 keV. The coupling is eQVzz, for the ground level's tabulated quadrupole moment Q of +903 mb (Stone, IAEA, INDC(NDS)-0833, 2021).", "The isomer shift is against EuF₃, from the density at the nucleus by a straight line that is fitted to the measured shifts of 26 sites. It spreads the shifts of Eu(II) about half as widely again as they are measured. For Eu(III) it has held only in oxides and a fluoride. Beside Cl and Br, r²SCAN left that ion partly divalent, and its shift 4 mm/s too low. We haven't compared this nucleus's calculated couplings with measured ones.", "Spin–orbit coupling is left out, which can move the gradients at and beside Eu. In our tests it moved some heavy elements' by next to nothing, and Bi's in Bi₂Se₃ by over half.", "The gradients are those of the magnetic state, whose order, uneven filling of the orbitals or slight distortion can give a site a gradient or an asymmetry that the structure's symmetry forbids.", "In a metal, Eu that is really trivalent or of intermediate valence can come out too nearly divalent, with a shift that is several mm/s too low.", "The remaining notes are on the crystal's structure and ground state.", "r²SCAN can make the volume of a compound of divalent Eu 5% too small.", "r²SCAN can choose the wrong magnetic order in a metal."], "caution": "The crystal's structure or ground state is in some doubt; see the notes after the results.", "values": {"sites": {"Eu": {"isomer_shift_mm_per_s": -11.0, "quadrupole_coupling_mm_per_s": 16.3, "Vzz_1e21_V_per_m2": 13.0, "asymmetry": 0.0, "Vzz_axis": "along c"}}}, "structure": {"cell": {"a": 3.919, "c": 9.91}, "sites": [["Eu", "1a", 0, 0, 0], ["Cd", "1b", "1/3", "2/3", 0.4906], ["O", "1c", "2/3", "1/3", 0.0768], ["O", "1c", "2/3", "1/3", 0.5502], ["H", "1c", "2/3", "1/3", 0.1745], ["H", "1c", "2/3", "1/3", 0.648], ["Cl", "1a", 0, 0, 0.3153], ["Cl", "1b", "1/3", "2/3", 0.8097]], "relaxed_in": "r²SCAN", "starting_structure": "a calculated one from the Open Quantum Materials Database"}, "ground_state": {"method": "r²SCAN", "program": "dft", "energy_above_hull_meV_per_atom": 24, "magnetic_order": "ferromagnetic", "kind_of_order_is_decided_in_this_method": false}, "notes_on_the_results": {"notes": ["No hyperfine field is given, since in our tests at Eu and Gd its contact part was 3 to 8 times the whole measured field.", "The remaining notes are on the crystal's structure and ground state.", "Going by its formulas, the lowest mixture of competing phases holds more trivalent Eu than the crystal does. r²SCAN binds that ion too weakly, and so puts the crystal too low against that mixture.", "The magnetic order is undecided, since the lowest states are too close to rank with confidence.", "r²SCAN puts europium's filled 4f states too high, which often closes a gap, and then makes its magnetic order unreliable. In that functional the crystal's electrons nearly fill whole bands, so the real one may well be a semiconductor."]}, "run_times": {"this_property": ["r²SCAN single point with electric field gradients, 2 runs (8 atoms, spin-polarised): 2.1 min (1,536 k-points) and 5.0 min (3,087 k-points) on 16 vCPUs (Intel Xeon)."]}}